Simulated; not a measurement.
{"formula": "Ti3BiH", "space_group": "Pm-3m", "property": "optical response and colour of a metal", "method": {"name": "r²SCAN", "program": "dft", "known_error": "In our tests on 21 metals, its reflectance near 633 nm missed the measured one by 4 percentage points in the median, but by 19 to 28 in copper, TiN and AuAl₂, and in an earlier test by 38 in VN."}, "notes": ["The spectrum is that of independent particles, without local fields or spin–orbit coupling. The free electrons' damping isn't calculated, but taken as 0.1 eV. The transitions between bands are smeared by 0.1 eV, and their lifetimes, which would smooth peaks and dips, are left out.", "A reflectance is a flat surface's at normal incidence, and the colour is that of its mirror reflection in daylight. They and ε are means over polarisations. The film is free-standing and has that mean ε, and the sunlight is AM1.5G. The sphere is far smaller than the wavelength, and a value for a range is a mean over photon energy.", "These are the figures of the magnetic order that is given, and can change much with that order. The plasma energy and colour can be far off if the moments are false. Its magnetic order, with its orbitals, has less symmetry than the structure, and so adds to any difference between polarisations. Domains, or warmth, would average that part out.", "The lowest plasmon is taken as the first energy at which ε₁ rises through zero with an ε₂ under 2, or under 5 if that zero is sharp. The strongest peak of energy loss can lie far higher. Over 8 eV ε₁ often grazes zero, so the plasmon can be many eV wide, and another zero could have counted. Its energy hasn't been tested against measurement."], "caution": "The crystal's structure or ground state is in some doubt; see the notes after the results.", "values": {"unscreened_plasma_energy_of_free_electrons_eV": 2.49, "lowest_plasmon_eV": 18.05, "interband_onset_eV": null, "reflectance_percent": {"450 nm": 48, "550 nm": 54, "633 nm": 53, "650 nm": 53}, "permittivity_at_633_nm": {"ε1": 0.94, "ε2": 20}, "interband_ε2": {"0.5 eV": 67, "0.75 eV": 41, "1 eV": 32, "1.25 eV": 32, "1.5 eV": 26, "2 eV": 20, "3 eV": 8.0, "5 eV": 9.1}, "colour_CIELAB": {"L*": 78, "a*": -3, "b*": 6, "C*": 7}, "sunlight_absorbed_by_an_opaque_piece_percent": 45, "daylight_through_a_10_nm_film_percent": 25, "width_of_hyperbolic_range_eV": null, "absorption_of_a_small_sphere_in_water_um2_per_um3": {"400 to 700 nm": 19, "700 to 1350 nm": 5.0}, "mean_interband_ε2_from_800_to_2500_nm": 36}, "structure": {"cell": {"a": 4.213}, "sites": [["Ti", "3c", 0, 0.5, 0.5], ["Bi", "1a", 0, 0, 0], ["H", "1b", 0.5, 0.5, 0.5]], "relaxed_in": "r²SCAN", "starting_structure": "a calculated one, made by putting other elements into a structure from the Materials Project or the Crystallography Open Database and relaxing it with the learned potential PET-OMat"}, "ground_state": {"method": "r²SCAN", "program": "dft", "energy_above_hull_meV_per_atom": 19, "magnetic_order": "antiferromagnetic"}, "notes_on_the_results": {"notes": ["The mean ε₁ first rises through zero at 0.74 eV, but with an ε₂ of 44 that is too damped to count as a plasmon. The lowest zero that is sharp, or has little loss, is the plasmon at 18.05 eV.", "Up to 8 eV, the mean ε₂ of the transitions between bands has local peaks of 13 at 4.0 eV, 13 at 6.2 eV and 9.1 at 7.5 eV. It is already over 1 at 0.3 eV, the lowest energy that is looked at, so no onset is given. A clear window, in which it stays under 1 just above the plasmon, is looked for only where the plasmon lies under 5 eV.", "At 633 nm, depending on the polarisation, the reflectance runs from 52 to 55%, a contrast of 3 points.", "Between 0.5 and 5 eV, a small sphere of it in water absorbs with its most prominent peak at 2.95 eV, where its cross-section for each volume is 33 μm² per μm³ and ε is −0.44 + 8.3i for the polarisation that absorbs most. By 5 eV that cross-section has risen further, to 51. The sphere's plasmon needs ε₁ near −3.5 and a small ε₂.", "From 1.34 eV to 1.73 eV, ε₁ is negative for one polarisation and positive for another, and that is the widest of several such stretches. But to count as hyperbolic it has to be larger in size than ε₂ in both, and no such range is 0.05 eV wide. Within that stretch it comes nearest at 1.64 eV, where ε is −2.6 + 23i at 36° from c and 5.1 + 28i at 55° from a.", "The order of its spins splits polarisations that the structure makes alike, so its contrast between polarisations and any hyperbolic range may owe something to that order, and aren't given as values.", "The remaining notes are on the crystal's structure and ground state.", "DFT often gives a metal weak moments that the real one lacks, so this one's may not be real.", "In its magnetic order, a distortion strains the crystal by up to 0.2%, which is averaged out in the structure that is given."]}, "run_times": {"this_property": ["r²SCAN single point with independent-particle optics (10 atoms, 9×9×9 k-mesh, 129 bands, k·p interpolation between the k-points, spin-polarised): 29 s on 16 vCPUs (AMD EPYC)."]}}